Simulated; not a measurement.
{"formula": "Rb2KBi", "space_group": "P6_3/mmc", "property": "spin–orbit splittings at the band edges", "method": {"name": "r²SCAN with spin–orbit coupling", "program": "dft", "known_error": "In our tests on 11 semiconductors with no atom heavier than tellurium, r²SCAN's split-off energies were typically 5% under the measured ones (in Carrier and Wei, arXiv:cond-mat/0403409), while its gaps are usually too narrow, and its spin splittings have had only one test against measurement (Sakano et al., arXiv:1205.3005)."}, "notes": ["The bands, and so the gap, were made self-consistent with spin–orbit coupling, with no atom moved.", "The remaining notes are on the crystal's structure and ground state.", "Without spin–orbit coupling, the gap in r²SCAN+rVV10 of a compound of Pb, Bi or Po can be far wider than the real one, as it is in PbTe and Bi₂Te₃.", "With spin–orbit coupling a gap in r²SCAN+rVV10 is usually too narrow, so it needn't be nearer the real one than the gap without."], "structure": {"cell": {"a": 6.223, "c": 11.413}, "sites": [["Rb", "4f", "1/3", "2/3", 0.5839], ["K", "2b", 0, 0, 0.25], ["Bi", "2c", "1/3", "2/3", 0.25]], "relaxed_in": "r²SCAN+rVV10", "starting_structure": "a calculated one, made by putting other elements into a structure from the Materials Project or the Crystallography Open Database and relaxing it with the learned potential PET-OMat"}, "values": {"r²SCAN_gap_without_the_coupling_eV": 0.33, "r²SCAN_gap_with_the_coupling_eV": 0.0}, "ground_state": {"method": "r²SCAN+rVV10", "program": "dft", "energy_above_hull_meV_per_atom": 1, "magnetic_order": "none"}, "notes_on_the_results": {"notes": ["With the coupling any gap is under 0.05 eV in this functional, so there are no band edges to tell of.", "The remaining notes are on the crystal's structure and ground state.", "Spin–orbit coupling takes the ground state's density of states at the Fermi level from 0.00 to 0.23 per eV per atom."]}, "run_times": {"this_property": ["r²SCAN single point, 2 runs (8 atoms): 8 s (32 k-points) and 10 s (144 k-points) on 4 vCPUs.", "r²SCAN single point with band energies, 2 runs (8 atoms, 75 k-points): 9 s (bands at 19 k-points) and 15 s (bands at 56 k-points) on 4 vCPUs (AMD EPYC).", "r²SCAN+SOC single point with band energies (8 atoms, 75 k-points, with a search for the band edges over many further k-points): 12 s on 16 vCPUs (Intel Xeon).", "Together these used 6.0 vCPU-minutes."]}}